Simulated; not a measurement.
{"formula": "ErAu3", "space_group": "Pmmn", "property": "band gap", "method": {"name": "HSE06, without phonons or spin–orbit coupling", "program": "our DFT code", "known_error": "In our tests HSE06 closed several narrow gaps, of up to 0.3 eV, and an optical one of 0.75 eV. A zero can also be false where the real crystal has a lower symmetry."}, "notes": ["The remaining notes are on the crystal's structure and ground state.", "Er is calculated as trivalent, with its 4f electrons held in the core, so their moment and levels are left out. Its PAW file is pslibrary's, regenerated with an added f projector that was set by agreement with VASP.", "The ground state's values with spin–orbit coupling are our DFT code's without it, plus the changes that VASP finds in r²SCAN, since our DFT code can't add it with our PAW files that hold 4f electrons in the core."], "caution": "The crystal's structure or ground state is in some doubt; see the notes after the results.", "structure": {"origin_choice": 2, "cell": {"a": 4.98, "b": 6.097, "c": 5.09}, "sites": [["Er", "2a", 0.25, 0.25, 0.1557], ["Au", "2b", 0.25, 0.75, 0.1644], ["Au", "4e", 0.25, 0.506, 0.6614]], "relaxed_in": "r²SCAN", "starting_structure": "a calculated one from the Materials Project"}, "values": {"band_gap_eV": 0.0}, "ground_state": {"method": "r²SCAN", "program": "our DFT code", "energy_above_hull_meV_per_atom": 0, "band_gap_eV": 0.0, "band_gap_with_spin_orbit_eV": 0.0, "magnetic_order_without_4f_moments": "none"}, "notes_on_the_results": {"notes": ["The remaining notes are on the crystal's structure and ground state.", "Learned potentials relaxed some other structures of this formula and put them higher, and DFT didn't calculate them, so one may still be lower."]}, "run_times": {"this_property": ["Our DFT code, HSE06 single point with band energies (8 atoms, 108 k-points, bands at 8 k-points): 2.5 min on 16 vCPUs (AMD EPYC)."]}}